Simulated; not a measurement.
{"formula": "Mg4GaAl", "space_group": "Amm2", "property": "electric field gradients and quadrupole couplings", "method": {"name": "r²SCAN", "program": "dft", "known_error": "In our tests on 74 crystals, 83 quadrupole couplings of various elements lay typically 10% from the measured ones, and within 25% four times in five, though small ones can be far off."}, "notes": ["The gradients are for atoms at rest. Vzz is the tensor's principal value of largest size. A coupling is the size of eQVzz/h, for the isotope's tabulated quadrupole moment Q (Stone, IAEA, INDC(NDS)-0833, 2021). A site's number counts its element's sites in the structure's order."], "caution": "Some of these results are doubtful; see the notes after them.", "values": {"sites": {"Mg1": {"Vzz_1e21_V_per_m2": 0.04, "asymmetry": 0.94, "isotope": "25Mg", "quadrupole_coupling_size_MHz": 0.212, "highest_NQR_line_MHz": 0.057}, "Mg2": {"Vzz_1e21_V_per_m2": -0.13, "asymmetry": 0.2, "isotope": "25Mg", "quadrupole_coupling_size_MHz": 0.636, "highest_NQR_line_MHz": 0.189}, "Mg3": {"Vzz_1e21_V_per_m2": -0.34, "asymmetry": 0.26, "isotope": "25Mg", "quadrupole_coupling_size_MHz": 1.66, "highest_NQR_line_MHz": 0.491}, "Mg4": {"Vzz_1e21_V_per_m2": -0.13, "asymmetry": 0.51, "isotope": "25Mg", "quadrupole_coupling_size_MHz": 0.614, "highest_NQR_line_MHz": 0.176}, "Ga": {"Vzz_1e21_V_per_m2": 2.09, "asymmetry": 0.85, "isotope": "69Ga", "quadrupole_coupling_size_MHz": 8.64, "highest_NQR_line_MHz": 4.81}, "Al": {"Vzz_1e21_V_per_m2": -0.76, "asymmetry": 0.89, "Vzz_axis": "along b", "isotope": "27Al", "quadrupole_coupling_size_MHz": 2.71, "highest_NQR_line_MHz": 0.729}}}, "structure": {"cell": {"a": 4.313, "b": 4.286, "c": 12.899}, "sites": [["Mg", "2a", 0, 0, 0], ["Mg", "2a", 0, 0, 0.3255], ["Mg", "2b", 0.5, 0, 0.1572], ["Mg", "2b", 0.5, 0, 0.83], ["Ga", "2a", 0, 0, 0.659], ["Al", "2b", 0.5, 0, 0.4966]], "relaxed_in": "r²SCAN", "starting_structure": "a calculated one from the Alexandria database"}, "ground_state": {"method": "r²SCAN", "program": "dft", "energy_above_hull_meV_per_atom": 64, "magnetic_order": "none"}, "notes_on_the_results": {"notes": ["By Löwdin's projections, Al's p orbital along the axis of Vzz holds 1.16 electrons, and the two across it 0.98 each on average. These counts move charge from anions to cations, so they compare only between sites with like neighbours, and to about 0.03 electron. In our tests an imbalance of under 0.2 electron followed the gradient poorly.", "At Mg1, Mg2, Mg3, Mg4 and Ga, a coarser mesh of k-points may change the gradient by up to a quarter, or by 0.04 × 10²¹ V/m² where it is small.", "Where the asymmetry is near 1, Vzz's sign and axis say little.", "The remaining notes are on the crystal's structure and ground state.", "The crystal's relaxation began in space group Pm with 6 atoms in the primitive cell, and ended within 0.03 Å of the higher symmetry of space group Amm2."]}, "run_times": {"this_property": ["r²SCAN single point with electric field gradients (6 atoms, 3,600 k-points): 21 s on 16 vCPUs (AMD EPYC).", "r²SCAN single point with electric field gradients (6 atoms, 1,500 k-points): 29 s on 4 vCPUs (AMD EPYC).", "r²SCAN single point (6 atoms, 756 k-points): 25 s on 4 vCPUs (AMD EPYC).", "Together these used 9.2 vCPU-minutes."]}}